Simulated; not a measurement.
{"step": "CH3N(C)CH2CN(CH)CH3* → CH3N(C)CH2CNCH3* + CH*", "face": "Co(0001)", "about": "Part of a network of reactions for the thermal atomic layer deposition of Co on itself. The slab was cut from the crystal at rev-vdW-DF2's lattice (a = 2.478, c = 4.003 Å), and is 6.0 Å thick, with its lowest 50% of atoms held. It's a magnet in rev-vdW-DF2, with up to 1.7 μB on an atom, and the learned potentials that proposed its structures take no spin. In rev-vdW-DF2's tests of this slab with Cl, CO and an adatom, a finer k-mesh than the energies' moved an energy of adsorption by up to 0.02 eV (1.2%), a wider cell (where the site was the same) by 0.01 eV (0.7%), and more held layers by 0.02 eV (0.9%), where the percentages are of those energies' mean size. r²SCAN+rVV10 makes the clean slab a stronger magnet than rev-vdW-DF2 does (1.80 μB an atom against 1.67), and can stand apart on it: counted from CH₄ and H₂, it puts a C atom 0.67 eV higher, against at most 0.13 on the pure metals without spin.", "method": "Plane-wave PAW DFT in our DFT code. rev-vdW-DF2 made the structures and vibrations, from starts that learned potentials proposed, and r²SCAN+rVV10, optB88-vdW and RPBE are single points on those structures. optB88-vdW is close kin to rev-vdW-DF2, so their agreement shows little, and RPBE has no dispersion, so it binds large fragments too weakly. A star marks what is adsorbed. Each fragment is alone in its cell on a clean face, where a film that grows is crowded and rough. Energies are electronic, with no zero-point energy unless they say so. The slab is Co64, with its lowest 32 atoms held, in a cell of 0.85 nm² by 22.5 Å, with a dipole correction. Its k-mesh is 2×2 shifted for structures and 3×3 shifted for energies, which are extrapolated from a Gaussian smearing of 0.2 eV. Each energy had a search for lower electronic states. rev-vdW-DF2's also tested for a magnet, and the other methods have spin only where it found one. Wavenumbers are with the slab held still, so by the reduced mass the stretch of a bond to one of its atoms is too low, by up to about half where that atom is much the lighter. Reactants and products are each at their lowest found, and apart, from runs that aren't among those timed here. Atoms count as bonded within 1.22 times the sum of their covalent radii plus 0.1 Å, and hollows of different stacking aren't told apart.", "search": "The learned potential PET-MAD began 18 scans and 40 guesses with the bonds half made, and refined the lowest, which it also tried at 24 other places. Another learned potential climbed from 32 copies of the lowest tops. DFT tried 4 of the lowest paths, and a lower one may exist. Moves between sites and conformers are taken to be faster than the step. One calculator jumped between all these structures, which is the likely cause of any warning on its trajectory's energy.", "known_errors": ["Against 15 barriers of small molecules on Ru, Rh, Ir and NiAl, derived from measurements (three are those of functionals that match molecular beams, one of them RPBE), the mean absolute error was 0.41 eV (46% of the mean size) in rev-vdW-DF2, 0.50 (55%) in r²SCAN+rVV10, 0.35 (39%) in optB88-vdW and 0.16 (18%) in RPBE. On average rev-vdW-DF2 put the 7 from the gas 0.56 eV (77%) too low, the 5 splittings on the surface 0.29 eV (31%) too low and the 3 recombinations 0.28 eV (22%) too high. In rev-vdW-DF2, 29 differences between them of over 0.2 eV (0.87 on average) were 58% off, and 86% had the right sign. So rev-vdW-DF2 missed our pass mark (0.2 eV and 25%, with differences under 50% off and 85% right in sign). RPBE met it. Trends between faces are barely tested. No measured case had a halogen, a precursor or a large ligand, or was on Mo or a silicide.", "A random 162 steps were searched again on PET-MAD alone, about three times as hard and from another seed. In rev-vdW-DF2 its top was over 0.1 eV lower (about 14% of a typical barrier) in 24, and that much higher in 11. Only 10 of the lower ones were converged saddles that lead to the products, and those were at most 0.5 eV lower.", "As a test of the program alone, VASP made r²SCAN+rVV10 single points on the same structures for 1099 steps of smaller fragments without spin. Its barriers differed from our DFT code's by a mean 0.004 eV (0.6% of their mean size), and by at most 0.03."], "outcome": "The top is a saddle that was converged on DFT's forces, with a negative curvature along its mode. DFT relaxations from its two sides gave the structures before and after it. Those could stop at 0.05 eV/Å, so either may be a shelf and no true minimum.", "top_above_the_reactants_eV": {"rev-vdW-DF2": 0.54, "r²SCAN+rVV10": 0.79, "optB88-vdW": 0.52, "RPBE": 0.56, "range": "0.27 eV, 45% of their mean size (0.27 eV without RPBE)"}, "reaction_energy_eV": {"rev-vdW-DF2": -0.78, "r²SCAN+rVV10": -0.78, "optB88-vdW": -0.82, "RPBE": -0.94, "range": "0.16 eV, 19% of their mean size (0.04 eV without RPBE)", "signs": "agree"}, "rates": {"about": "By transition-state theory, at kT/h over the highest in free energy of the top and the two sides, with no tunnelling, diffusion or count of equivalent paths. Where two fragments meet, a constant is per site, and is to be multiplied by both coverages. The adsorbate's atoms vibrate harmonically on a rigid slab, with imaginary modes and those under 50 cm⁻¹ raised to that, which understates the entropy of what is loosely bound.", "°C": [200, 300, 400], "forward": {"rev-vdW-DF2_zero_point_change_to_the_top_eV": -0.06, "rev-vdW-DF2_prefactor_over_the_top_at_300_°C_per_s": "1.1e+13", "log10_rate_constant_per_s": {"rev-vdW-DF2": [7.9, 8.9, 9.5], "r²SCAN+rVV10": [5.2, 6.6, 7.6], "optB88-vdW": [8.1, 9.0, 9.7], "RPBE": [7.7, 8.7, 9.4], "range": [2.9, 2.4, 2.1], "range_without_RPBE": [2.9, 2.4, 2.1]}}, "backward": {"rev-vdW-DF2_zero_point_change_to_the_top_eV": 0.01, "rev-vdW-DF2_prefactor_over_the_top_at_300_°C_per_s": "1.2e+12", "log10_rate_constant_per_s": {"rev-vdW-DF2": [-2.1, 0.4, 2.1], "r²SCAN+rVV10": [-4.8, -1.9, 0.2], "optB88-vdW": [-2.3, 0.2, 2.0], "RPBE": [-4.0, -1.2, 0.8], "range": [2.7, 2.3, 1.9], "range_without_RPBE": [2.7, 2.3, 1.9]}}}, "in_rev-vdW-DF2": {"apart": {"CH3N(C)CH2CN(CH)CH3*": "C to 3 Co (×2); C to 2 Co; N to 1 Co", "CH*": "C to 3 Co", "CH3N(C)CH2CNCH3*": "C to 3 Co (×2); N to 2 Co"}, "along_the_path": {"before": {"eV_against_the_top_on_the_structures_mesh": -0.53, "parting_N11–C12_Å": 1.41, "bonded": "C to 3 Co (×2); C to 2 Co; N to 1 Co"}, "top": {"eV_against_the_top_on_the_structures_mesh": 0.0, "parting_N11–C12_Å": 1.84, "bonded": "C to 3 Co (×2); C to 2 Co; N to 1 Co"}, "after": {"eV_against_the_top_on_the_structures_mesh": -0.89, "parting_N11–C12_Å": 2.67, "bonded": "C to 3 Co (×2); C to 2 Co; N to 2 Co"}}, "at_the_top": {"bonds_to_the_slab_Å": {"C1–Co(s)": [1.8, 1.86, 1.97], "C10–Co(s)": [1.96, 2.05], "N11–Co(s)": [1.91], "C12–Co(s)": [1.85, 1.93, 1.96]}, "own_bonds_Å": {"C1–N2": 1.36, "N2–C3": 1.46, "N2–C7": 1.46, "C7–C10": 1.53, "C10–N11": 1.37, "N11–C12": 1.84, "N11–C14": 1.46}, "bader_charge_e": -1.11, "bader_charges_e": {"C1": -0.03, "N2": -1.1, "C3": 0.34, "C7": 0.34, "C10": 0.17, "N11": -0.99, "C12": -0.41, "C14": 0.32}, "work_function_eV": {"clean": 5.21, "with_it": 3.46}, "d_band_centre_of_the_bonded_atoms_when_clean_eV": -1.39, "moment_of_the_cell_μB": {"clean": 106.89, "with_it": 101.89}, "largest_move_of_a_slab_atom_Å": 0.18, "wavenumbers_cm-1": "469i 78 124 128 134 171 197 218 237 264 282 326 360 375 413 456 499 519 570 609 659 835 925 944 981 1018 1063 1072 1089 1121 1165 1191 1234 1274 1356 1384 1394 1415 1420 1427 1431 1463 2878 2902 2906 2927 2955 2963 2982 3013 3022", "structure_Å": "C1 0.00 0.00 1.21; N2 -0.56 -0.52 2.34; C3 -1.42 0.23 3.24; H4 -0.85 0.61 4.10; H5 -2.24 -0.41 3.60; H6 -1.85 1.08 2.68; C7 0.10 -1.72 2.83; H8 0.77 -1.44 3.67; H9 -0.65 -2.43 3.21; C10 0.88 -2.30 1.65; N11 2.11 -2.86 1.91; C12 2.42 -4.56 1.27; H13 2.62 -4.95 2.28; C14 2.97 -2.52 3.03; H15 3.92 -3.04 2.91; H16 3.16 -1.43 3.05; H17 2.51 -2.82 3.99; Co(s) 1.24 -0.92 0.17; Co(s) 0.00 1.35 0.03; Co(s) -1.29 -0.88 0.01; Co(s) -0.01 -3.05 0.08; Co(s) 2.58 -3.02 0.06; Co(s) 3.76 -5.19 0.03; Co(s) 1.20 -5.20 0.03"}}, "doubts": ["Some of these results are doubtful; see the notes after them."], "notes_on_the_results": {"doubts": ["CH3N(C)CH2CN(CH)CH3* changes the cell's moment by -4.4 μB in rev-vdW-DF2, but by -2.2 in r²SCAN+rVV10, so their magnetic states may differ.", "The top changes the cell's moment by -5.0 μB in rev-vdW-DF2, but by -2.6 in r²SCAN+rVV10, so their magnetic states may differ."]}, "run_times": ["a search for a fragment's poses with the learned potential PET-MAD (81 atoms): 813 s on 16 vCPUs (AMD EPYC).", "a search for a step's saddles with the learned potential PET-MAD (81 atoms): 1,263 s on 16 vCPUs (AMD EPYC).", "rev-vdW-DF2 search for a saddle and its ends in our DFT code, with the learned potential PET-MAD choosing the steps, 2 runs (81 atoms): 561 to 1,114 s each on 16 vCPUs (AMD EPYC).", "rev-vdW-DF2 relaxation of a slab in our DFT code (64 atoms): 82 s on 16 vCPUs (Intel Xeon).", "rev-vdW-DF2 single point on a slab in our DFT code, with a search for lower electronic states, 3 runs (64 to 81 atoms): 138 to 294 s each on 16 vCPUs (AMD EPYC, Intel Xeon).", "r²SCAN+rVV10 single point on a slab in our DFT code, with a search for lower electronic states, 2 runs (64 to 81 atoms): 241 to 360 s each on 16 vCPUs (AMD EPYC).", "optB88-vdW single point on a slab in our DFT code, with a search for lower electronic states, 2 runs (64 to 81 atoms): 200 to 277 s each on 16 vCPUs (AMD EPYC, Intel Xeon).", "RPBE single point on a slab in our DFT code, with a search for lower electronic states, 2 runs (64 to 81 atoms): 124 to 210 s each on 16 vCPUs (AMD EPYC).", "searches for saddles and their ends with a learned potential, and not DFT (81 atoms): 16 s on one shared H100.", "rev-vdW-DF2 force constants of an adsorbate by finite differences in our DFT code, 3 runs (81 atoms): 639 to 2,450 s each on 16 vCPUs (AMD EPYC, Intel Xeon)."]}